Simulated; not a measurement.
{"formula": "NaBF4", "space_group": "Cmcm", "property": "surface energy and band edges", "of": {"face": "(0 1 0)", "termination": "2 F, with NaB at 0.81 Å beneath it as cut"}, "method": {"name": "r²SCAN on a slab, with HSE06 for the band edges that are marked so", "program": "dft", "known_error": "In our tests on ten faces, ionisation energies were on average 0.4 eV off in HSE06 and 0.8 in r²SCAN, and up to 1.1 and 1.7 too low (MgO), and seven faces' affinities 0.3 and 0.4 eV off on average, and up to 0.9 and 1.2; the surface energy is untested."}, "notes": ["The band edges are the crystal's own, and leave out the face's states in the gap.", "The cut breaks 17.4 Na–F (2.47 to 2.52 Å) bonds per nm², for the two new faces together.", "The slab is bare and stoichiometric. A learned potential (PET-OMat) chose its cut and starting positions, from which r²SCAN relaxed it, with its middle held. A reconstruction may have been missed.", "The remaining notes are on the crystal's structure and ground state.", "The gap of a halide in r²SCAN is typically 25 to 35% too narrow, by our tests."], "caution": "Some of these results are doubtful; see the notes after them.", "structure": {"cell": {"a": 6.772, "b": 6.082, "c": 6.77}, "sites": [["Na", "4c", 0, 0.1481, 0.25], ["B", "4c", 0, 0.6515, 0.25], ["F", "8f", 0, 0.213, 0.5824], ["F", "8g", 0.1679, 0.5174, 0.25]], "relaxed_in": "r²SCAN", "starting_structure": "a measured one from the Crystallography Open Database", "slab": {"atoms": 72, "thickness_A": 18.2, "surface_cell": {"a": 6.77, "b": 6.77, "gamma": 90.0}}}, "values": {"surface_energy_J_per_m2": 0.17, "ionisation_energy_eV": 9.91, "electron_affinity_eV": 0.8, "ionisation_energy_hse06_eV": 11.11, "electron_affinity_hse06_eV": 0.57, "gap_at_face_eV": 8.81, "filled_surface_states_above_valence_top_eV": 0.15, "empty_surface_states_below_conduction_bottom_eV": 0.15, "tensile_surface_stress_averaged_over_directions_N_per_m": 0.4, "outer_atoms_move_out_from_slab_middle_A": {"F": -0.03}}, "ground_state": {"method": "r²SCAN", "program": "dft", "energy_above_hull_meV_per_atom": 0, "magnetic_order": "none"}, "notes_on_the_results": {"notes": ["The lowest of the face's empty states lies only 0.95 eV under the vacuum level, and so may reach well outside the face.", "The gap is wider than any in our tests, so the band edges may be off by more than in those."]}, "run_times": {"this_property": ["The learned potential PET-OMat, first guess at the structure, which DFT may not use (12 atoms): 10 s on 4 vCPUs (AMD EPYC).", "The learned potential PET-OMat, screening and relaxations of candidate slabs, 3 runs (at most 128 atoms): from 53 s (1 face) to 5.3 min (14 faces) on 16 vCPUs, summing to 8.2 min.", "r²SCAN relaxation in a fixed cell, 6 runs (cell with vacuum): from 11 s (24 atoms, 16 k-points, 5 steps) to 23 s (72 atoms, 9 k-points, 2 steps) on 16 vCPUs (Intel Xeon), summing to 1.8 min.", "r²SCAN single point, 9 runs: from 7 s (12 atoms, 96 k-points) to 43 s (48 atoms, 12 k-points, cell with vacuum) on 4 vCPUs (Intel Xeon), summing to 3.0 min.", "r²SCAN single point, 3 runs (cell with vacuum): from 9 s (72 atoms, 12 k-points) to 13 s (36 atoms, 25 k-points) on 16 vCPUs, summing to 33 s.", "r²SCAN single point with band energies, 3 runs (cell with vacuum): from 8 s (36 atoms, 25 k-points, bands at 24 k-points) to 50 s (72 atoms, 9 k-points, bands at 16 k-points) on 16 vCPUs, summing to 1.8 min.", "r²SCAN single point with band energies, 2 runs (12 atoms, bands at 1 k-point): 6 s (32 k-points) and 6 s (63 k-points) on 4 vCPUs (Intel Xeon).", "HSE06 single point with band energies (12 atoms, 32 k-points, bands at 1 k-point): 11 s on 16 vCPUs (AMD EPYC).", "HSE06 single point, 3 runs (cell with vacuum): from 12 s to 30 s (both of those: 48 atoms, 4 k-points) on 16 vCPUs, summing to 63 s.", "Together these used 3.8 vCPU-hours.", "These runs were for 3 cuts of its faces together."]}}